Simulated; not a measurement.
{"subject": "Diffusion of one Cr adatom on bare cubic TaN(100), distorted", "series": ["Adatoms on bare cubic TaN(100), distorted, in which the adatom changes", "Cr adatoms on bare faces of compounds and semiconductors, in which the substrate changes"], "substrate": "The cell has Ta₄₈N₄₈ and one adatom, in 12.41 × 12.41 Å at 90°, and is 20.4 Å high. The slab was cut from the bulk crystal, with 3 atomic layers. The lowest is held at the bulk's places. The best arrangements from annealing with the learned potential PET-MAD-S were at most 0.01 eV lower in DFT. Its lattice constants are r²SCAN+rVV10's. Real cubic TaN has vacancies. This perfect, thin slab distorts, which in r²SCAN+rVV10 lifts one top N in four and lowers the energy by about 0.17 eV for each top Ta. That pattern is this cell's, not a measured one, and another functional or an adsorbate can change it. The clean slab was relaxed in each semilocal method, also from one random shake, which found nothing lower by over 0.02 eV.", "method": {"rev-vdW-DF2": "Plane-wave PAW in the DFT code, with a cutoff of 510 eV (the middle of a smooth one), 3 × 3 k-points centred on Γ, Gaussian smearing of 0.15 eV extrapolated to zero, and a dipole correction. Spin is collinear, with a free moment. Each site and saddle is converged to 0.03 eV/Å on DFT's own forces, and each saddle's DFT curvature along its path is negative or nearly zero, unless a doubt says otherwise. Forces had an SCF tolerance of 1e-6 eV an atom, which is looser than the default. Each energy had the default, and the program's search for lower electronic states. In a magnetic slab that search keeps the order of the slab's moments.", "r²SCAN+rVV10": "Converged in the same way in the same cell, with a cutoff of 510 eV. Its points began at rev-vdW-DF2's, and it had no search of its own for other sites or paths.", "RPBE": "Converged in the same way in the same cell, with a cutoff of 510 eV. rev-vdW-DF2's points didn't give its barriers, so it had a search of its own, from those paths.", "search": "The learned potential PET-OMat-S v1.0.0, corrected to this case's 107 rev-vdW-DF2 points, proposed the structures. From 21 unlike places it found 9 sites and traced 15 paths between sites. Exchange with the surface's atoms isn't covered. Every energy here is DFT's, but which sites a saddle joins, and the stability of each point in other directions, rest on that corrected potential.", "left_out": "The energies have no zero-point or thermal part, and no spin–orbit coupling. The cell is neutral, and the surface has no defects but those named."}, "known_errors": ["Against 87 measured barriers on flat faces, mostly of metals, r²SCAN+rVV10's median error is 26% (0.08 eV), more often too high than too low, which misses our mark of 20%. Between cases that share an adatom or a substrate and differ by over 0.1 eV, it has the right order in 169 of 186 pairs, with a mean error of 47% of the mean difference. The measurements have errors too, and those of different laboratories sometimes differ severalfold. Only 9 of them aren't on metals (Ge(001), Si(001), TiO2(110), graphene), and there the median error is 31% (0.09 eV), or 26% in PBEsol.", "Against 26 measured adsorption energies of metal atoms, nearly all on metals, r²SCAN+rVV10's median error is 26% (0.53 eV; always guessing the measured median gives 15%), and it binds too strongly in 21. That misses our mark of 10%.", "A harder search from other starts, begun on another potential, was made for 19 random cases of this sort (4 slower ones, on the less symmetric faces above all, had not ended, and may do worse). It changed 1 of 18 barriers by over 0.03 eV (+0.12 eV), and 3 more had a value in only one of the searches. Rearranged structures are only met by chance, and it met one over 0.1 eV below the usual search's lowest in 4 of those cases. In one its lowest site was 0.1 eV (3%) lower.", "Thicker or wider slabs of this sort weren't tried with an adatom."], "meanings": "An adsorption energy is from the clean slab and the free atom, and is negative where the atom binds. A barrier for hopping is the highest saddle on the lowest route that was found from the adatom's lowest site to a copy of it, less that site's energy. A structure counts as rearranged, and not as a site, if an atom of the slab has left its place, or if the adatom lies over 2 Å below where it would touch the slab from above (by covalent radii).", "doubts": ["Some of these results are doubtful; see the notes after them."], "energies_eV": {"barrier for hopping, in the easiest direction": {"rev-vdW-DF2": 0.546, "r²SCAN+rVV10": 0.454}, "barrier for hopping, in any other direction": {"rev-vdW-DF2": 0.562, "r²SCAN+rVV10": 0.49}, "adsorption energy": {"rev-vdW-DF2": -2.122, "r²SCAN+rVV10": -1.883}}, "not_found": ["RPBE has no barrier for hopping in the easiest direction, as its search ended with no route whose site and highest saddle it had both matched to converged ones.", "The adsorption energy isn't given in RPBE, as atoms of this thin slab's middle layer have come off the held one."], "agreement_between_methods": ["The barrier for hopping spans 0.092 eV among these 2 methods, or 18% of their mean size.", "The adsorption energy spans 0.239 eV among these 2 methods, or 12% of their mean size.", "They agree on the sign of each energy that more than one of them gives."], "rates_per_second": {"about": "At 25, 100, 250 and 400 °C, for crossing one copy of that saddle from the site that its barrier counts from, by transition-state theory with no tunnelling or recrossing. Every method takes rev-vdW-DF2's prefactors, which treat the adatom alone, on a held slab, as a quantum harmonic oscillator. The prefactors haven't been checked against measurements, and an error of 0.1 eV in a barrier changes a rate 49-fold at 25 °C and 5.6-fold at 400 °C.", "hopping, in the easiest direction": {"prefactor": "3.9e12, 3.8e12, 3.8e12, 3.7e12 (from vibrations of 2.4, 2.4 and 7.2 THz at the site, and 3.1 and 3.7 THz across the saddle)", "rev-vdW-DF2": "2.3e3, 1.6e5, 2.1e7, 3.1e8", "r²SCAN+rVV10": "8.2e4, 2.8e6, 1.6e8, 1.5e9", "fastest_over_slowest": "36, 17, 7.7, 4.9"}, "hopping, in any other direction": {"prefactor": "3.4e12, 3.4e12, 3.3e12, 3.3e12 (from vibrations of 2.4, 2.4 and 7.2 THz at the site, and 3.5 and 3.6 THz across the saddle)", "rev-vdW-DF2": "1.1e3, 8.7e4, 1.3e7, 2.1e8", "r²SCAN+rVV10": "1.8e4, 8.2e5, 6.4e7, 7.1e8", "fastest_over_slowest": "16, 9.4, 4.9, 3.5"}}, "routes_in_rev-vdW-DF2": {"barrier for hopping, in the easiest direction": "On the corrected potential the route has 2 moves, of 3.1 and 3.1 Å, and advances by (0.0, -6.2) Å.", "barrier for hopping, in any other direction": "On the corrected potential the route has 6 moves, of 2.9, 3.2, 3.1, 3.2, 2.9 and 3.1 Å, and advances by (-12.4, -6.2) Å."}, "sites_and_saddles_in_rev-vdW-DF2": {"lowest site": {"nearest_neighbours_A": "1 N at 1.90, 2 Ta at 2.98, 2 Ta at 3.03", "height_over_the_clean_slab's_outermost_atom_A": 1.44, "most_displaced_atom_of_the_slab": "N, by 0.19 Å", "adatom's_Bader_charge_e": 0.29, "adatom's_Hirshfeld_moment_muB": 3.81, "cell's_moment_muB": 4.29, "change_in_the_work_function_eV": 0.01, "atoms_around_the_adatom_A": "Cr 0.00 0.00 0.00; N 0.03 0.00 -1.90; Ta -1.64 -1.63 -1.88; Ta -1.64 1.63 -1.88; Ta 1.70 -1.66 -1.88; Ta 1.70 1.66 -1.88; N 3.13 0.00 -1.63; N -3.12 0.00 -1.65; N 0.04 -3.13 -1.75; N 0.04 3.13 -1.75; Ta -0.13 0.00 -4.03"}, "saddle of the hop in the easiest direction": {"energy_over_the_lowest_site_eV": 0.546, "nearest_neighbours_A": "1 N at 2.67, 1 N at 2.70, 2 Ta at 2.77", "height_over_the_clean_slab's_outermost_atom_A": 1.8, "most_displaced_atom_of_the_slab": "N, by 0.09 Å", "adatom's_Bader_charge_e": 0.17, "adatom's_Hirshfeld_moment_muB": 4.44, "cell's_moment_muB": 4.55, "change_in_the_work_function_eV": 0.03, "adatom's_rough_share_of_the_motion_along_the_path": 0.95, "atoms_around_the_adatom_A": "Cr 0.00 0.00 0.00; N -0.01 1.56 -2.16; N 0.00 -1.61 -2.17; Ta 1.65 -0.05 -2.22; Ta -1.66 0.00 -2.22; N 3.07 1.54 -1.88; N -3.08 -1.59 -1.89; N -3.16 1.53 -1.92; N 3.15 -1.58 -1.92; Ta -1.64 3.07 -2.29; Ta 1.63 -3.11 -2.29; Ta 1.62 3.12 -2.29"}, "saddle of the hop in another direction": {"energy_over_the_lowest_site_eV": 0.562, "nearest_neighbours_A": "1 N at 2.49, 1 N at 2.63, 2 Ta at 2.72", "height_over_the_clean_slab's_outermost_atom_A": 1.74, "most_displaced_atom_of_the_slab": "Ta, by 0.11 Å", "adatom's_Bader_charge_e": 0.21, "adatom's_Hirshfeld_moment_muB": 4.29, "cell's_moment_muB": 4.08, "change_in_the_work_function_eV": 0.05, "adatom's_rough_share_of_the_motion_along_the_path": 0.93, "atoms_around_the_adatom_A": "Cr 0.00 0.00 0.00; N -1.57 0.00 -1.93; N 1.56 0.00 -2.11; Ta -0.05 -1.64 -2.17; Ta -0.05 1.64 -2.17; N -1.53 -3.13 -1.76; N -1.53 3.13 -1.76; N 1.58 3.12 -2.05; N 1.58 -3.12 -2.05; Ta -3.01 -1.63 -2.23; Ta -3.02 1.63 -2.23; Ta 3.19 1.56 -2.23; Ta 3.19 -1.56 -2.23"}}, "in_the_other_searches": {"RPBE": {"lowest site": {"nearest_neighbours_A": "2 N at 1.93, 1 Ta at 2.38, 1 Ta at 2.39", "size_of_the_adatom's_moment_muB": 0.04}}}, "clean_surface": {"work_function_eV": {"rev-vdW-DF2": 3.69, "r²SCAN+rVV10": 3.33, "RPBE": 3.24}, "top_layer's_d_band_centre_from_the_Fermi_level_eV": {"rev-vdW-DF2": {"Ta": 0.46}}, "largest_Hirshfeld_moment_of_an_atom_muB": {"rev-vdW-DF2": 0.0, "r²SCAN+rVV10": 0.34, "RPBE": 0.0}}, "free_atom": {"moment_muB": {"rev-vdW-DF2": 6.0, "r²SCAN+rVV10": 6.0, "RPBE": 6.0}}, "notes_on_the_results": {"doubts": ["A structure from another search, in which atoms of this thin slab's middle layer have come off the held one, lies 0.17 eV lower in rev-vdW-DF2 and 0.56 eV lower in r²SCAN+rVV10. It isn't counted as a site.", "The search in RPBE stopped at its limit of paths or time, with rival routes untraced, so a barrier may be too high, and the direction that is called the easiest is only the easiest that was found.", "rev-vdW-DF2 converged on a lower minimum than the one given, which the search's last paths don't include, so it may have missed a lower site.", "At the saddle of the hop in the easiest direction the curvature along the estimated path is +0.27 eV/Å² in r²SCAN+rVV10, so it may be a shallow dip beside a slightly higher saddle.", "The methods give the adatom unlike spins at its lowest site, with 3.8 μB in rev-vdW-DF2, 4.1 μB in r²SCAN+rVV10 and 0.0 μB in RPBE.", "The clean slab is magnetic in r²SCAN+rVV10 (up to 0.34 μB on an atom), but not in rev-vdW-DF2 and RPBE. That magnetism may be an error of the functional, which its values then carry."]}, "run_times": ["r²SCAN+rVV10 relaxation of a clean slab (96 atoms): 7,028 s on 16 vCPUs (AMD EPYC).", "rev-vdW-DF2 relaxation of a clean slab, 2 runs (96 atoms): 578 to 790 s each on 16 vCPUs (AMD EPYC).", "search for sites and paths on the learned potential PET-OMat-S v1.0.0 (97 atoms): 263 s on 8 vCPUs (Intel Xeon).", "rev-vdW-DF2 single points that steer the search in the DFT code, 23 runs (97 atoms): 347 to 1,172 s each on 16 vCPUs (AMD EPYC, AMD EPYC 9755, Intel Xeon, Intel Xeon 6975P-C, Intel Xeon Platinum 8488C).", "search for sites and paths on the learned potential PET-OMat-S v1.0.0, corrected to the DFT points so far, 5 runs (97 atoms): 673 to 5,590 s each on 8 vCPUs (AMD EPYC).", "rev-vdW-DF2 points that settle a minimum, and its search for lower states, in the DFT code, 2 runs (97 atoms): 1,309 to 2,539 s each on 16 vCPUs (AMD EPYC, Intel Xeon).", "rev-vdW-DF2 points that settle a saddle, and its search for lower states, in the DFT code, 7 runs (97 atoms): 1,293 to 4,446 s each on 16 vCPUs (AMD EPYC, Intel Xeon).", "search for sites and paths on the learned potential PET-OMat-S v1.0.0, corrected to the DFT points so far, 10 runs (97 atoms): 435 to 8,018 s each on 16 vCPUs (AMD EPYC, Intel Xeon).", "rev-vdW-DF2 single point of a clean slab, with the search for lower states, in the DFT code (96 atoms): 542 s on 16 vCPUs (AMD EPYC).", "rev-vdW-DF2 states of a free atom in the DFT code (1 atoms): 26 s on 8 vCPUs (AMD EPYC).", "rev-vdW-DF2 single points for the adatom's vibrations in the DFT code, 3 runs (97 atoms): 710 to 1,463 s each on 16 vCPUs (AMD EPYC, Intel Xeon).", "r²SCAN+rVV10 single point of a clean slab, with the search for lower states, in the DFT code (96 atoms): 89 s on one H100.", "r²SCAN+rVV10 states of a free atom in the DFT code (1 atoms): 31 s on 8 vCPUs (AMD EPYC).", "r²SCAN+rVV10 points that settle a saddle, and its search for lower states, in the DFT code, 7 runs (97 atoms): 2,426 to 12,720 s each on 32 vCPUs (AMD EPYC, AMD EPYC 9755, Intel Xeon, Intel Xeon 6975P-C).", "r²SCAN+rVV10 points that settle a minimum, and its search for lower states, in the DFT code, 4 runs (97 atoms): 2,526 to 5,392 s each on 32 vCPUs (AMD EPYC, AMD EPYC 9755, Intel Xeon).", "r²SCAN+rVV10 single points that steer the search in the DFT code, 28 runs (97 atoms): 2,009 to 4,465 s each on 32 vCPUs (AMD EPYC 9755, Intel Xeon 6975P-C, Intel Xeon Platinum 8488C).", "r²SCAN+rVV10 single points that steer the search in the DFT code (97 atoms): 3,007 s on 16 vCPUs (AMD EPYC 9755).", "r²SCAN+rVV10 points that settle a saddle, and its search for lower states, in the DFT code, 4 runs (97 atoms): 3,678 to 6,797 s each on 16 vCPUs (AMD EPYC 9755, Intel Xeon 6975P-C).", "r²SCAN+rVV10 points that settle a minimum, and its search for lower states, in the DFT code (97 atoms): 4,330 s on 16 vCPUs (Intel Xeon 6975P-C).", "r²SCAN+rVV10 points that settle a saddle, and its search for lower states, in the DFT code (97 atoms): 151 s on one H100.", "RPBE relaxation of a clean slab, 2 runs (96 atoms): 728 to 980 s each on 16 vCPUs (AMD EPYC).", "RPBE single point of a clean slab, with the search for lower states, in the DFT code (96 atoms): 894 s on 16 vCPUs (AMD EPYC).", "RPBE states of a free atom in the DFT code (1 atoms): 25 s on 8 vCPUs (AMD EPYC 9755).", "RPBE points that settle a saddle, and its search for lower states, in the DFT code, 5 runs (97 atoms): 1,785 to 6,639 s each on 32 vCPUs (AMD EPYC, AMD EPYC 9755, Intel Xeon, Intel Xeon 6975P-C).", "RPBE points that settle a minimum, and its search for lower states, in the DFT code, 3 runs (97 atoms): 4,800 to 7,424 s each on 16 vCPUs (AMD EPYC, AMD EPYC 9755, Intel Xeon).", "RPBE points that settle a saddle, and its search for lower states, in the DFT code, 3 runs (97 atoms): 3,500 to 4,230 s each on 16 vCPUs (AMD EPYC, Intel Xeon 6975P-C, Intel Xeon Platinum 8488C).", "RPBE single points that steer the search in the DFT code, 55 runs (97 atoms): 667 to 3,558 s each on 16 vCPUs (AMD EPYC 9755, Intel Xeon 6975P-C, Intel Xeon Platinum 8375C, Intel Xeon Platinum 8488C).", "RPBE points that settle a minimum, and its search for lower states, in the DFT code, 8 runs (97 atoms): 2,178 to 7,680 s each on 32 vCPUs (AMD EPYC 9755, Intel Xeon 6975P-C, Intel Xeon Platinum 8259CL, Intel Xeon Platinum 8488C).", "rev-vdW-DF2 points that settle a minimum, and its search for lower states, in the DFT code (97 atoms): 150 s on one H100.", "r²SCAN+rVV10 points that settle a minimum, and its search for lower states, in the DFT code (97 atoms): 310 s on one H100."]}